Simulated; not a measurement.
{"material": "amorphous Cu₇₃W₁₄Ta₁₃", "family": "amorphous metals", "design": {"base": "Cu", "second": "Ta", "second_percent": 13, "third": "W", "third_percent": 14, "fourth": null, "fourth_percent": 0}, "nominal_atomic_percent": {"Cu": 73.0, "Ta": 13.0, "W": 14.0}, "method": "One cell of this glass, which learned potentials quenched from the melt and DFT then relaxed. One cell's values scatter about the glass's. So fast a quench leaves more disorder than a real glass has, and the composition may really crystallise or unmix. VASP then calculated the cells in r²SCAN at one k-point, without spin. A cell counts as relaxed if no force is over 0.15 eV/Å. For the moduli, our DFT code relaxed the atoms of this cell further, to a tolerance of 0.01 eV/Å, in r²SCAN at one k-point, at VASP's volume and with spin treated as in VASP. No atom moved by more than 0.03 Å. Our DFT code then relaxed the atoms again under each of six strains, at ±1%. A cell gives no moduli if an atom then moves by over 0.15 Å. One k-point is coarse for a metal, so a finer mesh could move the moduli either way. The moduli are Voigt's averages, an upper bound. Neighbours are counted within the mean of their solid-angle shells, and their means are over the atoms. The mean bond length averages each kind of bond's median. The formation energy is from the elements' crystals and molecules, whose runs had their own cutoff and k-meshes, with no correction.", "check_against_measurements": {"summary": "Against measurements on amorphous metals, this method's mean error, and its root-mean-square error in a change, were: density 3% high and 9% (31 cases); Young's modulus 9% low and 17% (58 cases, and 2 with no value). Over amorphous materials of all sorts, they were 1% high and 2% for 50 bond lengths, and 1% high and 13% for 53 coordination numbers. No formation energy or thermal conductivity was compared. Magnetisations were compared almost only for alloys rich in Fe, Co and Ni. The spins start parallel, so a dilute alloy can keep a moment here and really be no ferromagnet, as Co₄₅Y₅₅ did, with 0.12 T. Moduli for which DFT relaxed the atoms under strain, as here, weren't compared with measurements. In those that were, a learned potential proposed how the atoms shift, which relaxes them less fully, and so gives stiffer values. So this record's method is probably further below measured moduli, on average, than that comparison shows.", "properties": {"density": {"bar": "missed, with an error in a change of 9%, against a bar of 5.5% and 80% for predicting no change", "least_change_taken_as_resolved": "10%"}, "Young's modulus": {"bar": "unchecked", "least_change_taken_as_resolved": "22%"}}}, "caution": "Some of these results are doubtful; see the notes after them.", "atoms_in_the_cell": {"Cu": 73, "Ta": 13, "W": 14}, "density_g_per_cm3": 11.961, "youngs_modulus_gpa": 84.46, "mean_coordination": 12.16, "mean_bond_length_angstrom": 2.646, "formation_energy_ev_per_atom": 0.201, "bulk_modulus_gpa": 172.735, "shear_modulus_gpa": 29.771, "failures": [], "structure_from_the_learned_potential": {"cubic_cell_side_angstrom": 10.982, "positions_angstrom": {"Cu": [[3.021, 10.312, 8.443], [0.583, 3.719, 3.113], [4.525, 1.434, 1.957], [1.472, 8.055, 8.953], [2.115, 3.889, 7.432], [10.067, 0.473, 10.043], [9.033, 1.086, 6.869], [6.259, 1.063, 0.162], [4.009, 8.989, 1.025], [0.107, 4.299, 5.736], [6.797, 2.974, 9.677], [0.574, 5.771, 9.791], [5.803, 8.051, 2.477], [2.556, 10.86, 1.883], [7.176, 1.304, 2.462], [3.967, 6.725, 1.997], [6.114, 5.598, 2.149], [7.431, 3.771, 3.263], [9.35, 2.569, 2.434], [3.818, 8.318, 9.693], [6.778, 5.347, 10.579], [9.088, 6.129, 10.224], [1.502, 2.451, 5.124], [2.415, 2.215, 1.015], [2.067, 5.526, 2.608], [0.122, 2.338, 7.167], [7.656, 1.781, 4.797], [0.711, 0.189, 8.24], [2.928, 3.019, 3.292], [5.933, 9.756, 10.478], [5.442, 6.77, 8.589], [0.195, 10.578, 1.279], [0.013, 0.274, 5.772], [5.559, 7.404, 0.077], [5.205, 9.024, 5.511], [2.994, 1.881, 8.74], [8.391, 4.878, 1.381], [6.294, 3.323, 1.156], [9.541, 4.63, 3.789], [2.29, 6.654, 0.151], [3.442, 8.098, 7.261], [2.308, 0.962, 6.653], [3.009, 6.085, 8.772], [10.949, 2.007, 0.815], [4.401, 5.426, 10.662], [8.812, 3.425, 6.401], [5.819, 10.366, 1.888], [8.462, 2.09, 0.254], [4.352, 5.02, 3.819], [9.041, 2.546, 8.798], [5.661, 6.919, 4.538], [2.259, 4.771, 4.945], [10.1, 2.305, 4.719], [3.98, 9.541, 3.4], [1.966, 9.427, 10.813], [5.379, 2.763, 3.7], [4.448, 2.637, 10.632], [1.104, 4.214, 0.777], [5.586, 0.394, 4.373], [3.894, 0.176, 10.791], [3.071, 9.927, 5.666], [0.863, 1.292, 3.069], [7.686, 0.377, 9.149], [10.334, 4.551, 8.121], [9.903, 3.96, 10.658], [2.559, 4.029, 9.943], [1.549, 0.696, 10.398], [3.18, 0.841, 4.184], [0.601, 2.717, 9.467], [5.392, 9.349, 8.065], [5.285, 0.879, 8.897], [4.666, 0.423, 6.646], [3.953, 4.142, 1.538]], "Ta": [[6.502, 4.593, 5.537], [8.4, 10.439, 0.831], [8.173, 6.794, 3.647], [7.171, 10.433, 6.507], [9.183, 5.971, 6.034], [7.645, 8.275, 9.243], [9.521, 8.905, 5.368], [10.399, 8.519, 10.627], [7.923, 7.626, 1.046], [4.798, 4.042, 8.361], [10.61, 6.231, 1.536], [0.314, 6.786, 4.331], [7.548, 5.161, 8.117]], "W": [[0.966, 8.915, 6.563], [9.991, 7.247, 8.139], [7.207, 7.655, 6.608], [4.176, 3.001, 5.937], [6.5, 2.37, 7.085], [2.927, 7.396, 4.592], [1.088, 9.738, 3.97], [9.559, 9.736, 8.041], [4.181, 5.762, 6.407], [1.333, 6.387, 6.844], [9.969, 8.675, 2.532], [9.445, 0.075, 3.47], [7.398, 9.527, 3.803], [1.691, 8.155, 2.129]]}}, "structure_relaxed_by_dft": {"cubic_cell_side_angstrom": 10.991, "positions_angstrom": {"Cu": [[3.052, 10.302, 8.426], [0.653, 3.603, 2.971], [4.534, 1.447, 1.982], [1.474, 8.058, 8.962], [2.082, 3.857, 7.451], [10.075, 0.485, 10.018], [9.067, 1.022, 6.902], [6.27, 1.049, 0.153], [4.007, 8.944, 1.014], [0.073, 4.314, 5.733], [6.79, 2.956, 9.714], [0.554, 5.803, 9.722], [5.767, 8.054, 2.626], [2.537, 10.898, 1.848], [7.181, 1.251, 2.49], [3.977, 6.689, 1.974], [6.148, 5.6, 2.21], [7.55, 3.902, 3.437], [9.284, 2.59, 2.402], [3.859, 8.311, 9.674], [6.775, 5.342, 10.628], [9.101, 6.215, 10.28], [1.471, 2.442, 5.12], [2.39, 2.318, 1.041], [2.038, 5.528, 2.583], [0.107, 2.304, 7.169], [7.628, 1.699, 4.834], [0.743, 0.141, 8.253], [2.998, 2.99, 3.331], [5.927, 9.755, 10.439], [5.491, 6.754, 8.512], [0.193, 10.577, 1.273], [0.018, 0.27, 5.741], [5.587, 7.4, 0.09], [5.241, 9.069, 5.432], [3.004, 1.892, 8.794], [8.423, 4.925, 1.418], [6.441, 3.29, 1.241], [9.737, 4.711, 3.632], [2.243, 6.722, 0.139], [3.492, 8.089, 7.245], [2.319, 0.991, 6.683], [3.03, 6.085, 8.808], [10.938, 2.026, 0.84], [4.384, 5.428, 10.719], [8.794, 3.368, 6.377], [5.774, 10.348, 1.834], [8.488, 2.026, 0.213], [4.322, 5.056, 3.85], [9.004, 2.539, 8.771], [5.646, 6.893, 4.679], [2.208, 4.755, 4.91], [10.082, 2.325, 4.67], [3.918, 9.587, 3.378], [1.979, 9.44, 10.808], [5.465, 2.834, 3.702], [4.482, 2.664, 10.676], [0.967, 4.294, 0.69], [5.531, 0.414, 4.316], [3.896, 0.179, 10.806], [3.087, 9.932, 5.7], [0.857, 1.235, 3.093], [7.686, 0.3, 9.114], [10.372, 4.526, 8.082], [9.792, 3.99, 10.584], [2.554, 4.028, 9.981], [1.546, 0.719, 10.442], [3.117, 0.819, 4.217], [0.567, 2.711, 9.49], [5.445, 9.366, 8.04], [5.276, 0.857, 8.901], [4.688, 0.445, 6.619], [4.118, 4.099, 1.614]], "Ta": [[6.419, 4.585, 5.639], [8.393, 10.426, 0.839], [8.165, 6.813, 3.653], [7.178, 10.473, 6.444], [9.074, 5.9, 5.992], [7.668, 8.257, 9.27], [9.53, 8.904, 5.366], [10.424, 8.533, 10.598], [7.896, 7.709, 1.1], [4.815, 4.058, 8.392], [10.618, 6.354, 1.546], [0.311, 6.797, 4.369], [7.658, 5.112, 8.237]], "W": [[0.976, 8.915, 6.604], [9.969, 7.197, 8.05], [7.285, 7.742, 6.6], [4.148, 3.016, 5.961], [6.489, 2.408, 7.118], [2.89, 7.419, 4.585], [1.121, 9.724, 3.986], [9.643, 9.694, 8.037], [4.031, 5.718, 6.42], [1.328, 6.378, 6.9], [9.984, 8.713, 2.547], [9.506, 0.1, 3.447], [7.423, 9.682, 3.733], [1.728, 8.201, 2.137]]}}, "notes_on_the_results": {"known_limit": "A later test found that the cells of amorphous Cu₇₃W₁₄Ta₁₃ have partly unmixed. On average, Cu is 90% of the atoms in a cell's richer half and 53% in the other, where a random mix would give about 80% and 66%. The means over the cells may therefore depend on their size, and needn't be a uniform film's."}, "run_times": ["tight r²SCAN relaxation in our DFT code, 6 runs (100 atoms): 43 to 186 s each on 16 vCPUs (AMD EPYC, Intel Xeon).", "r²SCAN relaxations in our DFT code at a strain of each sign, 19 runs (100 atoms): 78 to 286 s each on 16 vCPUs (AMD EPYC, Intel Xeon)."]}